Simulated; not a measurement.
{"formula": "C8H5CuN7O2", "space_group": "P-1", "property": "magnetic ground state among collinear orders", "method": {"name": "r²SCAN+rVV10", "program": "dft", "known_error": "On insulators without a U in our tests, it told rightly whether a magnet has a net moment or is an antiferromagnet in 124 of 135, missed measured ordered moments by 0.4 μB on average, and gave an order to 9 of 22 that really have none. Its competing phases and elements may have used one too. Put on one zero, their energies agreed within 0.13 meV per atom in nine of ten, but about one magnetic run in fifty ended in another state."}, "notes": ["The moments are spins alone, and a site's is that within a sphere whose radius is about 0.4 of its atom's shortest bond.", "A label such as Cu1 counts that element's sites, in the structure's order.", "r²SCAN makes azides too stable beside N₂. So an azide can seem stable though the real one would release energy by giving off N₂.", "Without a U, the gap in r²SCAN+rVV10 of a compound with moments on an open d shell can be several times too narrow."], "caution": "Some of these results are doubtful; see the notes after them.", "values": {"magnetic_order": "ferromagnetic", "kind_of_order_is_decided_in_this_method": false, "net_moment_μB_per_formula_unit": 1.0, "magnetisation_T": 0.047, "site_moments_μB": {"Cu1": 0.64, "Cu2": 0.63, "O1": 0.04, "O2": 0.06, "N1": 0.05, "N3": 0.05}, "list_of_orders": [{"order": "spins opposed in none of the Cu1–Cu2 pairs at 3.38 Å, none at 7.07 Å and all at 10.81 Å", "energy_meV_per_magnetic_atom": 0.0}, {"order": "spins opposed in none of the Cu1–Cu2 pairs at 3.38 Å, all at 7.07 Å and all at 10.81 Å", "energy_meV_per_magnetic_atom": 0.0}, {"order": "parallel spins", "energy_meV_per_magnetic_atom": 0}, {"order": "spins opposed in none of the Cu1–Cu2 pairs at 3.38 Å, all at 7.07 Å and none at 10.81 Å", "energy_meV_per_magnetic_atom": 0.0}, {"order": "spins opposed in all of the Cu1–Cu2 pairs at 3.38 Å, all at 7.07 Å and none at 10.81 Å", "energy_meV_per_magnetic_atom": 17.9}]}, "structure": {"cell": {"a": 6.755, "b": 7.677, "c": 11.255, "alpha": 97.15, "beta": 106.22, "gamma": 113.14}, "sites": [["Cu", "1a", 0, 0, 0], ["Cu", "1d", 0.5, 0, 0], ["C", "2i", 0.0005, 0.1591, 0.3705], ["C", "2i", 0.0098, 0.3203, 0.5716], ["C", "2i", 0.1101, 0.7838, 0.5561], ["C", "2i", 0.1209, 0.9321, 0.7707], ["C", "2i", 0.2311, 0.1999, 0.428], ["C", "2i", 0.2421, 0.3661, 0.6257], ["C", "2i", 0.3001, 0.5416, 0.8456], ["C", "2i", 0.3536, 0.3039, 0.5556], ["O", "2i", 0.0209, 0.9988, 0.829], ["O", "2i", 0.3127, 0.9302, 0.8197], ["N", "2i", 0.2164, 0.88, 0.0418], ["N", "2i", 0.2377, 0.8215, 0.1369], ["N", "2i", 0.2568, 0.7641, 0.2265], ["N", "2i", 0.3337, 0.3125, 0.0888], ["N", "2i", 0.3706, 0.4855, 0.7535], ["N", "2i", 0.3963, 0.4191, 0.2025], ["N", "2i", 0.4825, 0.6682, 0.9446], ["H", "2i", 0.0752, 0.6316, 0.3728], ["H", "2i", 0.1224, 0.4901, 0.8377], ["H", "2i", 0.29, 0.8183, 0.6011], ["H", "2i", 0.3132, 0.1512, 0.3704], ["H", "2i", 0.4672, 0.6617, 0.3986]], "relaxed_in": "r²SCAN+rVV10", "starting_structure": "a measured one from the Crystallography Open Database"}, "ground_state": {"method": "r²SCAN+rVV10", "program": "dft", "energy_above_hull_meV_per_atom": 350}, "notes_on_the_results": {"notes": ["By their coarse meshes of k-points, the list's energies can be several meV off.", "Its volume ends 6% smaller than in the measured structure from which it began. The calculation leaves out thermal and zero-point expansion.", "The magnetic order is undecided, since the lowest states are too close to rank with confidence. One of them has opposed spins and no net moment, and the values are for another.", "This is the lowest state found from ten collinear starts. The list's distances and energies, per Cu, are from rougher runs with fewer k-points, on the structure relaxed from parallel spins. With the full k-points, and relaxed only where that promised a gain, the best other state lies within 0.1 meV per Cu of it. The list leaves out further states, from +9.0 up."]}}